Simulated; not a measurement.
{"property": "core-level binding energies and their shifts (XPS)", "surface": "hydroxylated monoclinic ZrO₂(-111), with 4.5 bridging OH per nm²", "species": "Mo(CO)6 (hexacarbonylmolybdenum), adsorbed whole. 1 of its O is bonded to 1 Zr of the surface.", "structure_from": "r²SCAN+rVV10 in our DFT code relaxed it, after a search with a learned potential. It's the lowest structure found in which the adsorbate stays whole, and its reactions, which may lead lower, weren't searched for. In that functional it lies at -0.72 eV from the clean slab and the free adsorbate.", "series": ["Core levels after adsorption of the metal carbonyls on hydroxylated monoclinic ZrO₂(-111), with 4.5 bridging OH per nm², changing the metal", "Core levels after adsorption of compounds of Mo on hydroxylated monoclinic ZrO₂(-111), with 4.5 bridging OH per nm², changing the ligands", "Core levels after adsorption of Mo(CO)6 on hydroxylated crystalline oxides, changing the oxide", "Core levels after adsorption of Mo(CO)6 on monoclinic ZrO₂(-111), changing how the surface is ended"], "slab": "The slab was cut from the bulk crystal, with 3 trilayers, of which the lowest is held. Water was split on it, at places that were sought with the learned potential PET-MAD and ranked in r²SCAN+rVV10. Its back has the same ending, which is held too. Here its cell has 12 H, 84 O, 36 Zr, Mo and 6 C in all, on 1.33 nm², which makes 0.75 of the added species per nm². Every OH bridges two Zr, whereas half of those on the like face of HfO₂ are terminal, so the two differ in their sites as well as their cation.", "definition": "A binding energy is the energy that takes one electron out of that atom's core shell, with the other electrons relaxed and the nuclei held, as in the main line of an X-ray photoelectron spectrum (XPS). It counts from the clean face's vacuum level, with the substrate's own lines held where they are on the clean face, as spectra are aligned in practice. A measured spectrum counts from the sample's Fermi level, and so lies several eV lower, so it's the distances between the lines here, the substrate's included, that compare with one. A shift is this line less the other, so that a positive one is a higher binding energy. Its initial-state part is the change in the depth of the shell's Kohn–Sham level without a hole, and its final-state part is the rest, which is negative where the hole is better screened. Satellites, multiplets and vibrations are left out.", "method": "Plane-wave PAW DFT in VASP 6.6.1, in r²SCAN, HSE06 and PBEsol, all on that one structure, with a cutoff of 450 eV, real-space projectors, Gaussian smearing of 0.05 eV, the Γ point, and the Coulomb kernel cut off across the vacuum. The PAW files are H, O, Zr_sv, Mo_sv and C. Each energy is the difference of two self-consistent total energies, with and without the hole (ΔSCF). The hole is spherical and has no spin, and the rest of the core is frozen. The runs have no spin. The electron leaves the slab. Our own classical correction turns the thin slab, with a hole in every cell, into a thick solid with one hole. It treats the hole as a charge in a layered dielectric (after Komsa and Pasquarello, Phys. Rev. Lett. 110, 095505, 2013), whose permittivity is the slab's own answer to a field in r²SCAN. With a hole the bands' fillings are held, with few or no empty bands, so VASP's warnings of too few bands and of their order are expected. The energy is minimised until a step gains under 3 meV, or for at most 16 steps (twice, if those still gain over 30), in PBEsol from the ground state's orbitals, and then in each other functional from the last one's. That aims at the state which grows out of the ground state, though where the hole pulls an empty level down, electrons can drift into it. Charges are Bader's, from critic2, and count the hole's own. They're only a rough guide to a shift, since a hole makes its atom's basin swell, and the border between two atoms of one element moves easily. So a species' gain of Bader electrons overstates what the hole draws from the slab, most of all where its atom is bonded to the surface. A bond here is a distance within about 0.4 Å of the sum of two covalent radii.", "scale": "", "known_errors": "Our lab check was on OH, water and small molecules on oxides, half of them on TiO₂. r²SCAN missed 14 measured shifts between two lines of one element in one sample by 0.30 eV on average, or 11% of their mean size (HSE06 by 0.31 eV and PBEsol by 0.29 eV), and by 1.1 at most, and had the right sign in 14 of the 14 of 0.2 eV or more. It missed 4 distances between lines of unlike elements by 0.34 eV on average, or 0.16% (HSE06 by 0.26 eV and PBEsol by 0.53 eV), and by 0.5 at most. That met our own marks. It had no case like this one, with such a species on this sort of substrate, so these values' errors may be larger. A transition metal's own line in a compound is less sure: r²SCAN missed 6 measured shifts of Ti, Cr, Fe and Co between gases by 0.45 eV on average, or 18% (HSE06 by 0.30 eV). The scale of Mo and Zr is set in a metallic crystal, and carries over to other materials less well. On such scales r²SCAN's binding energies of gases were off from measurements by -0.1 to +0.1 eV for Sn, -1.2 to -0.3 eV for Ti, -1.1 to -0.3 eV for Cr, +0.3 to +0.4 eV for Fe and +0.2 to +0.9 eV for Co (at most 0.3%), and no other element was tested. A distance between such a line and another element's has that error too, and shifts between like compounds should be surer. On the molecules by which we chose the PAW files, r²SCAN's shifts differed on average from those of all-electron PySCF, whose whole core relaxes, by 0.17 eV for Mo (3%; 4 molecules; 0.04 eV in the final-state part alone), 0.03 eV for O (2%; 8 molecules; 0.05 eV in the final-state part alone), 0.05 eV for C (1%; 10 molecules; 0.03 eV in the final-state part alone) and 0.05 eV for Zr (2%; 4 molecules; 0.05 eV in the final-state part alone). In tests on a few insulators and semiconductors, a line moved by 0.03 eV on average and 0.16 at most with the holes twice as far apart, at the same coverage (21 holes, in PBEsol); by 0.03 eV on average and 0.10 at most with a thicker slab (9 holes, in PBEsol); by 0.01 eV on average and 0.08 at most with a finer k-mesh (15 holes, in PBEsol); by 0.03 eV on average and 0.13 at most with a cutoff of 600 eV and exact projectors (9 holes, in r²SCAN). Between our thin slabs of one compound, the distance of the substrate's own lines from each other varies by up to about 0.4 eV (0.7 in SrTiO₃). No shift of a surface species from a free molecule was checked against measurements, and such a one also has the error of the face's vacuum level. The lines are for this coverage, and include the field of the species in the other cells. In three PBEsol tests outside metals, a quarter of the coverage moved a line by 0.14 to 0.37 eV, or 14 to 27% of the species' change to the vacuum level. A line also depends on its structure: bonds 0.02 Å shorter moved one molecule's Hf 4f by 0.22 eV.", "substrate": {"about": "Its own lines are of a hole on one atom near the clean slab's middle, which is only 5 Å under its outermost atoms, moved by their initial-state shifts to the mean of that element's atoms there.", "binding_energy_eV": {"Zr 3d5/2": {"r²SCAN": 186.1, "HSE06": 186.12, "PBEsol": 185.78}, "O 1s": {"r²SCAN": 534.66, "HSE06": 534.63, "PBEsol": 534.83}}, "standard_deviation_of_those_atoms'_levels_in_r²SCAN_eV": {"Zr": 0.05, "O": 0.22}, "electronic_permittivity_in_the_slab's_middle_in_r²SCAN": 4.9, "change_of_the_vacuum_level_from_the_clean_face's_in_r²SCAN_eV": -0.23}, "lines": [{"line": "Mo 3d5/2", "atom": "Mo1", "which_is": "Mo in Mo(CO)6, bonded to 6 C", "atoms_like_it_with_itself": 1, "bond_lengths_ang": {"C": [2.02, 2.05, 2.06, 2.06, 2.06, 2.07]}, "height_over_the_clean_face's_outermost_heavy_atom_ang": 3.4, "binding_energy_eV": {"r²SCAN": 234.25, "HSE06": 234.28, "PBEsol": 234.13}, "shifts": [{"from": "free Mo(CO)6's Mo bonded to 6 C", "eV": {"r²SCAN": -0.6, "HSE06": -0.57, "PBEsol": -0.67}, "initial-state_part_in_r²SCAN_eV": 0.27, "final-state_part_in_r²SCAN_eV": -0.87}], "in_r²SCAN": {"bader_charge_without_and_with_the_hole_e": [1.4, 1.12], "species'_gain_of_bader_electrons_with_the_hole": 0.07, "correction_for_the_hole's_images_already_included_eV": 3.04}}, {"line": "O 1s", "atom": "O2", "which_is": "O in Mo(CO)6, bonded to C, and to Zr of the surface", "atoms_like_it_with_itself": 1, "bond_lengths_ang": {"C": [1.15], "surface Zr": [2.61]}, "height_over_the_clean_face's_outermost_heavy_atom_ang": 0.9, "binding_energy_eV": {"r²SCAN": 539.11, "HSE06": 539.11, "PBEsol": 539.05}, "shifts": [{"from": "the substrate's own line", "eV": {"r²SCAN": 4.44, "HSE06": 4.47, "PBEsol": 4.22}, "initial-state_part_in_r²SCAN_eV": 3.7, "final-state_part_in_r²SCAN_eV": 0.74}, {"from": "free Mo(CO)6's O bonded to C", "eV": {"r²SCAN": -0.68, "HSE06": -0.69, "PBEsol": -0.74}, "initial-state_part_in_r²SCAN_eV": 0.36, "final-state_part_in_r²SCAN_eV": -1.04}], "in_r²SCAN": {"bader_charge_without_and_with_the_hole_e": [-1.19, -0.73], "species'_gain_of_bader_electrons_with_the_hole": 0.07, "correction_for_the_hole's_images_already_included_eV": 2.96}}, {"line": "C 1s", "atom": "C3", "which_is": "C in Mo(CO)6, bonded to O and Mo", "atoms_like_it_with_itself": 6, "bond_lengths_ang": {"O": [1.14], "Mo": [2.06]}, "height_over_the_clean_face's_outermost_heavy_atom_ang": 2.5, "doubt": "Its energy was slow to settle, probably as electrons drifted into a level that the hole pulls down. So every functional's value may include some or all of that transfer, and a measured line may be split, or lie higher. ", "binding_energy_eV": {"r²SCAN": 292.79, "HSE06": 293.21, "PBEsol": 292.73}, "shifts": [{"from": "free Mo(CO)6's C bonded to O and Mo", "eV": {"r²SCAN": -0.61, "HSE06": -0.56, "PBEsol": -0.67}, "initial-state_part_in_r²SCAN_eV": 0.3, "final-state_part_in_r²SCAN_eV": -0.91}], "in_r²SCAN": {"bader_charge_without_and_with_the_hole_e": [0.93, 0.38], "species'_gain_of_bader_electrons_with_the_hole": 0.09, "range_of_the_like_atoms'_initial-state_shifts_from_this_one_eV": [-0.04, 0.13], "correction_for_the_hole's_images_already_included_eV": 3.0}}, {"line": "O 1s", "atom": "O4", "which_is": "O in Mo(CO)6, bonded to C", "atoms_like_it_with_itself": 5, "bond_lengths_ang": {"C": [1.14]}, "height_over_the_clean_face's_outermost_heavy_atom_ang": 5.0, "binding_energy_eV": {"r²SCAN": 539.22, "HSE06": 539.27, "PBEsol": 539.16}, "shifts": [{"from": "the substrate's own line", "eV": {"r²SCAN": 4.56, "HSE06": 4.63, "PBEsol": 4.33}, "initial-state_part_in_r²SCAN_eV": 3.6, "final-state_part_in_r²SCAN_eV": 0.96}, {"from": "free Mo(CO)6's O bonded to C", "eV": {"r²SCAN": -0.56, "HSE06": -0.53, "PBEsol": -0.63}, "initial-state_part_in_r²SCAN_eV": 0.26, "final-state_part_in_r²SCAN_eV": -0.82}], "in_r²SCAN": {"bader_charge_without_and_with_the_hole_e": [-1.14, -0.68], "species'_gain_of_bader_electrons_with_the_hole": 0.08, "range_of_the_like_atoms'_initial-state_shifts_from_this_one_eV": [-0.01, 0.09], "correction_for_the_hole's_images_already_included_eV": 3.08}}, {"line": "Zr 3d5/2", "atom": "Zr5", "which_is": "surface Zr bonded to 6 O, and to O of the species", "atoms_like_it_with_itself": 1, "bond_lengths_ang": {"O": [1.99, 2.06, 2.09, 2.1, 2.22, 2.32], "species O": [2.61]}, "height_over_the_clean_face's_outermost_heavy_atom_ang": -1.6, "binding_energy_eV": {"r²SCAN": 185.9, "HSE06": 185.92, "PBEsol": 185.6}, "shifts": [{"from": "the substrate's own line", "eV": {"r²SCAN": -0.2, "HSE06": -0.21, "PBEsol": -0.18}, "initial-state_part_in_r²SCAN_eV": -0.28, "final-state_part_in_r²SCAN_eV": 0.08}], "in_r²SCAN": {"bader_charge_without_and_with_the_hole_e": [2.63, 2.69], "correction_for_the_hole's_images_already_included_eV": 2.43}}], "agreement_of_the_functionals": {"shifts_whose_sign_they_agree_on": 7, "shifts_whose_sign_they_disagree_on": 0, "their_mean_span": "0.14 eV, or 8% of the shifts' mean size"}, "clean_face's_top_atoms'_binding_energies_in_r²SCAN_eV": ["O bonded to H and 2 Zr, 0.0 Å deep: 535.68", "O bonded to H and 2 Zr, 0.3 Å deep: 536.22", "Zr bonded to 7 O, 1.2 Å deep: 186.55", "O bonded to 3 Zr, 1.2 Å deep: 534.07", "Zr bonded to 6 O, 1.7 Å deep: 185.88", "O bonded to 4 Zr, 2.6 Å deep: 534.58", "Zr bonded to 7 O, 2.0 Å deep: 186.24", "O bonded to 3 Zr, 1.8 Å deep: 534.34", "O bonded to 3 Zr, 2.8 Å deep: 534.17"], "structure": {"about": "In Å, with z along the outward normal. The atoms with lines are numbered, and the rest of the species and the slab's nearest atoms follow.", "cell_ang": [[11.97, 0.0, 0.0], [-4.981, 11.115, 0.0], [0.0, 0.0, 26.0]], "atoms": ["Mo1 0.00 0.00 0.00", "O2 0.90 -1.74 -2.49", "C3 -1.86 -0.14 -0.87", "O4 -0.58 -2.68 1.64", "Zr5 0.25 -1.94 -5.02", "C 0.62 -1.10 -1.58", "C 1.90 0.03 0.79", "O 2.96 0.04 1.20", "C -0.38 -1.72 1.05", "C 0.46 1.71 -1.03", "O 0.78 2.66 -1.59", "O -2.87 -0.32 -1.37", "C -0.75 1.13 1.56", "O -1.18 1.75 2.42", "O 0.18 -2.32 -6.97", "O -0.18 0.03 -4.61", "O 2.23 -1.32 -5.19", "O -1.03 -3.45 -4.30", "O 1.49 -3.74 -4.60", "O -1.91 -1.45 -5.72", "H -3.48 -1.99 -3.13", "H 2.86 1.70 -3.16", "H 3.82 -1.31 -3.01", "O -1.41 1.64 -3.39", "H -1.88 2.40 -3.03", "O 2.35 1.05 -3.65", "Zr 0.61 2.05 -4.64", "O -0.37 3.97 -4.31", "Zr 3.40 -3.12 -5.11", "Zr -1.58 -1.34 -7.83", "O -3.97 -2.63 -3.65", "Zr -2.83 -3.42 -5.39", "O 2.16 3.69 -4.56", "Zr -0.05 -5.37 -4.64", "O -4.17 -0.01 -4.56", "O 4.27 -2.07 -3.40", "Zr -2.25 0.59 -5.10"]}, "run_times": ["the ground state of a slab in VASP, in PBEsol and then r²SCAN and then HSE06, with its answer to a field (139 atoms): 4,485 s on 16 vCPUs (AMD EPYC).", "a core hole of a slab in VASP, in PBEsol and then r²SCAN and then HSE06, 5 runs (139 atoms): 1,927 to 3,425 s each on 16 vCPUs (AMD EPYC, Intel Xeon)."]}